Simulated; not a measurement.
{"formula": "Ti2FeCoPt2Al2", "space_group": "P-4m2", "property": "electric field gradients and quadrupole couplings", "method": {"name": "r²SCAN", "program": "dft", "known_error": "These runs use the DFT code's usual PAW data, as the ground state did."}, "notes": ["The gradients are for atoms at rest. Vzz is the tensor's principal value of largest size. A coupling is the size of eQVzz/h, for the isotope's tabulated quadrupole moment Q (Stone, IAEA, INDC(NDS)-0833, 2021). A site's number counts its element's sites in the structure's order.", "Spin–orbit coupling is left out, which can move the gradients at and beside Pt. In our tests it moved some heavy elements' by next to nothing, and Bi's in Bi₂Se₃ by over half.", "The gradients are those of the magnetic state, whose order, uneven filling of the orbitals or slight distortion can give a site a gradient or an asymmetry that the structure's symmetry forbids. Where it makes a site's atoms differ, the largest is given. An NQR line leaves out the hyperfine field of that order, which would split it.", "The remaining notes are on the crystal's structure and ground state.", "r²SCAN can give a metal moments that are too large, or that the real one lacks, and can choose the wrong order."], "caution": "Some of these results are doubtful; see the notes after them.", "structure": {"cell": {"a": 4.286, "c": 6.075}, "sites": [["Ti", "2g", 0, 0.5, 0.2469], ["Fe", "1a", 0, 0, 0], ["Co", "1c", 0.5, 0.5, 0.5], ["Pt", "1b", 0.5, 0.5, 0], ["Pt", "1d", 0, 0, 0.5], ["Al", "2g", 0, 0.5, 0.7499]], "relaxed_in": "r²SCAN", "starting_structure": "a calculated one from the Open Quantum Materials Database"}, "values": {"sites": {"Ti": {"Vzz_1e21_V_per_m2": 0.75, "asymmetry": 0.96, "isotope": "49Ti", "quadrupole_coupling_size_MHz": 4.5, "highest_NQR_line_MHz": 0.869}, "Fe": {"Vzz_1e21_V_per_m2": -0.8, "asymmetry": 0.0}, "Co": {"Vzz_1e21_V_per_m2": 0.16, "asymmetry": 0.0, "isotope": "59Co", "quadrupole_coupling_size_MHz": 1.61, "highest_NQR_line_MHz": 0.344}, "Pt1": {"Vzz_1e21_V_per_m2": 1.28, "asymmetry": 0.0, "Vzz_axis": "along c"}, "Pt2": {"Vzz_1e21_V_per_m2": -2.56, "asymmetry": 0.0, "Vzz_axis": "along c"}, "Al": {"Vzz_1e21_V_per_m2": -0.29, "asymmetry": 0.74, "isotope": "27Al", "quadrupole_coupling_size_MHz": 1.01, "highest_NQR_line_MHz": 0.279}}}, "ground_state": {"method": "r²SCAN", "program": "dft", "energy_above_hull_meV_per_atom": 0, "magnetic_order": "ferrimagnetic", "kind_of_order_is_decided_in_this_method": false}, "notes_on_the_results": {"notes": ["By Löwdin's projections in the DFT code, Pt1's d orbitals hold 8.91 electrons, and dxy + dx²−y² − (dxz + dyz)/2 − dz² is −0.01, with z along the axis of Vzz; Pt2's d orbitals hold 8.93 electrons, and dxy + dx²−y² − (dxz + dyz)/2 − dz² is −0.01, with z along the axis of Vzz. These counts move charge from anions to cations, so they compare only between sites with like neighbours, and to about 0.03 electron. A positive imbalance makes Vzz more positive, but uneven p orbitals, which aren't counted, often outweigh it.", "The gradient at Pt1 and Pt2 is what is left of large parts that cancel.", "At Ti, Fe, Co and Al, a coarser mesh of k-points may change the gradient by up to a quarter, or by 0.04 × 10²¹ V/m² where it is small.", "We haven't compared a gradient at Pt1 and Pt2 with measurement, so the known error doesn't cover it.", "Where the asymmetry is near 1, Vzz's sign and axis say little."]}, "run_times": {"this_property": ["r²SCAN single point with electric field gradients (8 atoms, 3,528 k-points, spin-polarised): 10 min on 4 vCPUs (Intel Xeon).", "r²SCAN single point with electric field gradients on a coarser k-mesh as a check (8 atoms, 1,694 k-points, spin-polarised): 2.2 min on 4 vCPUs (Intel Xeon).", "r²SCAN single point (8 atoms, 768 k-points, spin-polarised): 2.0 min on 4 vCPUs (AMD EPYC).", "Together these used 57 vCPU-minutes."]}}